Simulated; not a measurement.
{"formula": "CdPtUO6", "space_group": "P-31c", "property": "relaxed structure and formation energy", "method": {"name": "r²SCAN", "program": "dft", "known_error": "On compounds of Pa to Cm in our tests, with or without rVV10, it missed over 50 measured formation enthalpies by 0.07 to 0.08 eV per atom and 147 volumes by 2.2% on average. Its competing phases and elements may have used any of our builds. Put on one zero, their energies agreed within 0.13 meV per atom in nine of ten, but about one magnetic run in fifty ended in another state."}, "notes": ["A learned potential took the relaxation's first steps, and DFT finished it. No distortion of lower symmetry was looked for, except any that an order of spins or orbitals brings, so the crystal may be unstable against one.", "The values with spin–orbit coupling rest on a further run, with no atom moved. All the others leave it out. With Pa to Cm we haven't tested the coupling's effect on the formation energy against measurement, and it can differ much between functionals and between programs.", "The hull is built from a list of measured and predicted phases of these elements, in the same method. Most of those were relaxed by a learned potential and then loosely by DFT, which in a few left the potential's cell as it was.", "In our tests the cohesive energies of 22 transition metals missed by 0.4 eV per atom on average, and a compound carries its elements' errors in proportion.", "In our tests the cohesive energies of Th to Cm missed by up to 1 eV per atom.", "The formation energy is relative to hcp Cd, fcc Pt, α-U and O₂ molecules.", "Our list of phases has no other structure of this formula, so none was compared.", "Uranium has no stable isotope, so this crystal is radioactive.", "Where empty 5f levels set the gap, that in r²SCAN can be far narrower than a hybrid functional's, and we haven't tested it against measurement.", "With spin–orbit coupling a gap in r²SCAN is usually too narrow, so it needn't be nearer the real one than the gap without."], "values": {"formation_energy_eV_per_atom": -1.928, "energy_above_hull_meV_per_atom": 52, "cohesive_energy_eV_per_atom": 5.18, "band_gap_eV": 1.33, "gap_is_direct": true, "least_direct_gap_eV": 1.33, "density_g_per_cm3": 8.83, "volume_Å3_per_atom": 13.4, "magnetic_order": "none", "formation_energy_with_spin_orbit_eV_per_atom": -1.965, "band_gap_with_spin_orbit_eV": 1.2, "least_direct_gap_with_spin_orbit_eV": 1.2, "dimensions_of_bonding": 3, "is_polar": false, "nearest_neighbours_Å": {"Pt–O": 2.02, "U–O": 2.09, "Cd–O": 2.3}, "neighbours": {"Cd": "6 O at 2.30 Å [CdO₆ octahedron]", "Pt": "6 O at 2.02 Å [PtO₆ octahedron, angles 85 to 93°]", "U": "6 O at 2.09 Å [UO₆ octahedron, angles 81 to 94°]", "O": "1 Pt at 2.02 Å, 1 U at 2.09 Å and 1 Cd at 2.30 Å"}, "shortest_distances_of_other_pairs_Å": {"Pt–U": 3.08, "Cd–Pt": 3.93, "Cd–U": 3.93}, "lowest_mixture_of_other_formulas": [{"formula": "CdUO4", "space_group": "Cmmm", "share_of_atoms": 0.667, "formation_energy_eV_per_atom": -2.658, "structure_is_from": "the Materials Project"}, {"formula": "PtO2", "space_group": "Pnnm", "share_of_atoms": 0.333, "formation_energy_eV_per_atom": -0.625, "structure_is_from": "the Materials Project"}], "energy_above_that_mixture_meV_per_atom": 52}, "structure": {"cell": {"a": 5.326, "c": 9.82}, "sites": [["Cd", "2b", 0, 0, 0], ["Pt", "2c", "1/3", "2/3", 0.25], ["U", "2d", "2/3", "1/3", 0.25], ["O", "12i", 0.0107, 0.3561, 0.1368]], "relaxed_in": "r²SCAN", "before_relaxation": {"source": "a calculated one from the Alexandria database", "space_group": "P-31c", "cell": {"a": 5.363, "c": 10.065}, "sites": [["Cd", "2b", 0, 0, 0], ["Pt", "2c", "1/3", "2/3", 0.25], ["U", "2d", "2/3", "1/3", 0.25], ["O", "12i", 0.0083, 0.3557, 0.1375]]}}, "notes_on_the_results": {"notes": ["Through its 6 O, Cd shares corners with 6 Pt and 6 U. Through its 6 O, Pt shares edges with 3 U, and corners with 6 Cd. Through its 6 O, U shares edges with 3 Pt, and corners with 6 Cd.", "No moments survive from a start with parallel spins.", "The band gap is direct, at Γ."]}, "run_times": {"relaxation_and_ground_state": ["The learned potential PET-OMat, first guess at the structure, which DFT may not use (18 atoms): 8 s on 4 vCPUs (AMD EPYC).", "r²SCAN single point, 3 runs (18 atoms): from 13 s (32 k-points) to 28 s (196 k-points) on 4 vCPUs (Intel Xeon), summing to 69 s.", "r²SCAN relaxation (18 atoms, 48 k-points, 5 steps): 65 s on 4 vCPUs (Intel Xeon).", "r²SCAN single point with band energies (18 atoms, 48 k-points, bands at 51 k-points): 11 s on 16 vCPUs (Intel Xeon).", "r²SCAN single point with band energies (18 atoms, 48 k-points, bands at 4 k-points): 16 s on 4 vCPUs (Intel Xeon).", "r²SCAN+SOC single point with band energies, 2 runs (18 atoms, 32 k-points): 12 s (bands at 10 k-points) and 16 s (with a search for the band edges over many further k-points) on 16 vCPUs (Intel Xeon).", "Together these used 21 vCPU-minutes."]}}